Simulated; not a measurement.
{"formula": "RbLiOs2O8", "space_group": "C2/m", "property": "effective masses", "method": {"name": "r²SCAN without spin–orbit coupling or phonons, as the bare bands' conductivity masses, averaged over each edge's carriers at 300 K", "program": "The DFT code and BoltzTraP2 26.3.1"}, "notes": ["A carrier's mass is the harmonic mean over directions.", "The distance to the next band is the least at one k-point, among the states within 0.1 eV of the edge.", "The masses are averaged over magnetic domains.", "Spin–orbit coupling on its heavy atoms can change the masses markedly.", "The moments are held in their order, which a real crystal may have lost at 300 K. Another order, even of nearly the same energy, can halve or double a heavy mass.", "Values are capped at 50 mₑ. A heavier mass is only rough, and the interpolation's noise can make it far too light.", "The remaining notes are on the crystal's structure and ground state.", "r²SCAN can choose the wrong magnetic order, or give one to a crystal that really has none."], "caution": "Some of these results are doubtful; see the notes after them.", "values": {"electron_mass_mₑ": 5.3, "electron_masses_by_direction_mₑ": {"at 20° from a": 3.5, "at 20° from the normal to the ab plane": 6.7, "along b": 7.6}, "electron_density_of_states_mass_mₑ": 4.7, "effective_density_of_conduction_states_at_300_K_per_cm3": 2.6e+20, "distance_to_the_next_conduction_band_of_its_spin_eV": 0.08, "hole_mass_mₑ": 40, "hole_masses_by_direction_mₑ": {"at 8° from [101]": 29, "along b": 30, "at 10° from [10−1]": "over 50"}, "hole_density_of_states_mass_mₑ": 16, "effective_density_of_valence_states_at_300_K_per_cm3": 1.6e+21, "distance_to_the_next_valence_band_of_its_spin_eV": 0.0}, "structure": {"cell": {"a": 8.362, "b": 5.954, "c": 8.169, "beta": 95.99}, "sites": [["Rb", "2a", 0, 0, 0], ["Li", "2c", 0, 0, 0.5], ["Os", "4i", 0.3856, 0, 0.7033], ["O", "4i", 0.2455, 0, 0.5319], ["O", "4i", 0.3264, 0, 0.9015], ["O", "8j", 0.0084, 0.2489, 0.309]], "relaxed_in": "r²SCAN", "starting_structure": "a calculated one from the Alexandria database"}, "ground_state": {"method": "r²SCAN", "program": "dft", "energy_above_hull_meV_per_atom": 35, "magnetic_order": "antiferromagnetic"}, "notes_on_the_results": {"notes": ["Holes: 28.7 mₑ at 8° from [101], 29.7 along b and 140 at 10° from [10−1], with a harmonic mean of 39.6. Their density-of-states mass, with all bands and valleys, is 16.3 mₑ. At the edge's own wavevector, the next band of its spin lies 0.10 eV lower. Among the states within 0.1 eV of the edge, that vertical distance falls to zero.", "The gap of these bands, 0.48 eV, is well under HSE06's, 1.73, but HSE06 can overstate the gaps of such compounds, so either may be the nearer.", "The real crystal may be a metal, without these band edges.", "The magnetic cell is twice as large as the crystal's primitive cell. That folds the bands, so the next band can be the same one, brought from another wavevector.", "The remaining notes are on the crystal's structure and ground state.", "In r²SCAN, a gap as narrow as this crystal's is often half the real one, or less."], "on_the_method": {"known_error": "We have no test on magnets or on bands as narrow as its electrons' and holes', whose masses depend strongly on the functional, and whose real carriers often hop as small polarons."}}, "run_times": {"this_property": ["r²SCAN single point with band energies, 4 runs (24 atoms, 120 k-points, spin-polarised): from 41 s (bands at 68 k-points) to 75 s (bands at 320 k-points) on 16 vCPUs (Intel Xeon), summing to 4.3 min.", "BoltzTraP2, band interpolation and Boltzmann transport (24 atoms, 10 bands, 329 irreducible k-points): 4 s on 4 vCPUs (AMD EPYC).", "Together these used 69 vCPU-minutes."]}}